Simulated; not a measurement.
{"formula": "TaSe2", "space_group": "R3m", "property": "Raman spectrum", "method": {"name": "harmonic modes at Γ, from force constants by displacements in r²SCAN+rVV10", "program": "The DFT code, with our own scripts for the modes and their symmetries", "known_error": "In our tests on 11 magnets with a gap, ten of them with a U, half of 62 measured Raman lines were met within 1.2%, and nine in ten within 3.8%."}, "notes": ["The lines' areas aren't calculated.", "The magnetic order has less symmetry than the atoms, and the modes are averaged over its domains, so any splitting that it causes is left out.", "Scattering by magnons is left out.", "The values leave out spin–orbit coupling.", "The remaining notes are on the crystal's structure and ground state.", "The ground state's two gaps alone don't show whether spin–orbit coupling has inverted the bands.", "The magnetic orders were compared without spin–orbit coupling, which is strong on Ta, and can change which is lowest.", "r²SCAN+rVV10 can choose the wrong magnetic order, or give one to a crystal that really has none."], "caution": "The crystal's structure or ground state is in some doubt; see the notes after the results.", "values": {"lines_allowed_by_symmetry": 4, "strongest_line_cm-1": null, "strongest_line_percent_of_area": null, "strongest_line_efficiency_1e-9_per_cm_per_sr": null, "total_efficiency_1e-9_per_cm_per_sr": null, "lines": [{"frequency_cm-1": 140, "symmetry": "E", "kinetic_energy_and_motion": "Se 100%"}, {"frequency_cm-1": 213, "symmetry": "E", "kinetic_energy_and_motion": "Se 53%, Ta 47%"}, {"frequency_cm-1": 240, "symmetry": "A1", "kinetic_energy_and_motion": "Se 100%"}, {"frequency_cm-1": 260, "symmetry": "A1", "kinetic_energy_and_motion": "Se 53%, Ta 47%; stretches Ta–Se"}], "optical_modes_by_where_symmetry_allows_them": {"Raman and infrared": "2A1 + 2E"}}, "structure": {"cell": {"a": 3.452, "c": 19.481}, "sites": [["Ta", "3a", 0, 0, 0], ["Se", "3a", 0, 0, 0.2479], ["Se", "3a", 0, 0, 0.419]], "relaxed_in": "r²SCAN+rVV10", "starting_structure": "a calculated one from the Materials Project"}, "ground_state": {"method": "r²SCAN+rVV10", "program": "dft", "energy_above_hull_meV_per_atom": 0, "magnetic_order": "antiferromagnetic"}, "notes_on_the_results": {"notes": ["No program here can calculate the response to a field of this crystal in r²SCAN+rVV10.", "A separate calculation of its harmonic spectrum, by frozen waves, found no imaginary mode at its own wavevectors.", "The remaining notes are on the crystal's structure and ground state.", "In its magnetic order, a distortion shifts atoms by up to 0.01 Å, which is averaged out in the structure that is given.", "Calculated moments can open a gap as narrow as this crystal's in one that is really a metal, as r²SCAN's do in TaSe₂, though a real gap may also be wider."]}, "run_times": {"this_property": ["r²SCAN+rVV10 finite-difference Γ-point phonons with their ground state (12 atoms, 180 k-points, spin-polarised): 68 min on 16 vCPUs (AMD EPYC)."]}}